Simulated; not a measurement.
{"what": "The passage of one Ir atom through monolayer 1T-PtS₂ with one S vacancy in the upper face.", "series": ["Metals through monolayer 1T-PtS₂ with one S vacancy in the upper face (the metal changes)", "Ir through openings in monolayer 1T-PtS₂ (the opening changes)", "Ir through sheets with one chalcogen vacancy in the upper face (the sheet changes)"], "method": "Plane-wave PAW DFT in our DFT code, with a smooth cutoff about 570 eV, Gaussian smearing of 0.01 eV, a dipole correction and a search for lower electronic states at each minimum and top. Structures, and every value that names no other method, are from r²SCAN+rVV10 on Γ alone, at its own lattice constant. The values of HSE06+rVV10, rev-vdW-DF2, RPBE are single points at those structures, and not their own minima or saddles. HSE06's rVV10 has our DFT code's own fitted damping. RPBE has no dispersion. Each value under energies includes the change that r²SCAN+rVV10 gave on a Γ-centred 3×3 k-mesh. The periodic cell is neutral, with one guest, and the sheet free-standing, with no substrate, metal film or field. Energies are static, with no zero-point or thermal terms, and with collinear spin and no spin–orbit coupling.", "search": "The learned potential PET-MAD-S 1.6 proposed the structures: it dropped the atom on up to ten spots of each face (or of one, where they're alike) and put it at 16 random places in the sheet, all within 2.6 Å of the defect's middle, and relaxed 7 ways through, of which 3 had their minima relaxed in DFT. The minima and tops given here were then relaxed in r²SCAN+rVV10, with every atom free and the cell fixed, the tops by a climbing elastic band. The atom was also dropped into the widest channel in r²SCAN+rVV10 itself. The path is the lowest over all those hops, which may be joined through copies by symmetry. Hops that looked far lower than the highest weren't climbed. No path was tried on which the atom stays behind in place of one of the sheet's, so a lower route may exist. Bands were split at their relaxed dips, which then count as stops.", "lab_check": "The barriers are unchecked, as we found no measured one for a metal's passage through a known opening. Against related measurements, mostly on supported sheets or bulk crystals, r²SCAN+rVV10 missed two of our marks. Taking a top under the free atom's energy plus 0.3 eV as passable, it gave 4 of 5 reported outcomes (3 of them inferred with DFT's help), but not the only one that was blocked, Au at bilayer silica. For K on graphene it gave a binding 46% (0.46 eV) stronger, and a height just over 7% lower, than those on graphite, against marks of 25% and 7%. It met our marks on 6 bond lengths in graphene's holes (1.2% off on average; 4 are EXAFS fits of N-doped carbon powders) and on adatoms' sites and magnetism (5 of 6 right, but not Co's site).", "known_errors": "The search can miss a lower path or minimum. A second one, with other random starts and twice the effort, moved 5 of 58 random cases' barriers by over 0.1 eV: one down by 0.4 eV (53%), and four up by 8 to 14%. Another learned potential led DFT to a barrier over 0.1 eV lower in 2 of 27 (by 4 to 5%), and to such a deeper minimum in 1 of 28 (by 7% of its binding). Cells about twice as large moved 10 barriers by 0.05 eV on average (1.5% of their mean, but 45% of the smallest), and their binding energies by up to 7%, though the cases that depend most on the k-mesh weren't among them. In 4 cases VASP, on the same structures, differed by up to 0.02 eV in the barrier (at most 8%) and up to 0.13 eV in the binding energy (29% of that one).", "definitions": "A minimum counts if the guest has pulled none of the sheet's atoms from its place and lies within 3.4 Å of the defect's axis, or else only where no other was found. A landing is the lowest such one that an atom dropped from that side relaxed into, which can lie within the sheet, or at which the proposed paths stopped at over 1.8 Å from the middle on that side, if the way from there has the same top. A barrier is the path's top over that landing, so it leaves out the energy to get away again afterwards. The binding energy is the free atom's and the empty sheet's, less that of the deepest minimum that counts, which needn't lie on the path. A height is over the sheet's middle plane, as that lies about the atom. The solid metal is fcc Ir. A stop at which one of the sheet's atoms has crossed to the other face is no landing.", "empty_sheet": {"cell": "Pt16S31", "unstrained_lattice_constant_A": 3.524, "faces_are_alike": false, "widest_straight_channel_radius_to_the_nuclei_A": 1.98, "cell_moment_muB": {"r²SCAN+rVV10": 0.0, "HSE06+rVV10": 0.0, "rev-vdW-DF2": 0.0, "RPBE": 0.0}, "highest_filled_and_lowest_empty_level_from_the_upper_vacuum_eV": {"r²SCAN+rVV10": [-6.29, -5.02], "HSE06+rVV10": [-6.51, -4.86]}, "about": "This is the lowest form that was found from starts near the plain cut. One whose atoms have hopped to other sites could be lower.", "largest_move_as_the_opening_relaxed_A": 0.09}, "free_atom_moment_muB": {"r²SCAN+rVV10": 3.0, "HSE06+rVV10": 3.0, "rev-vdW-DF2": 3.0, "RPBE": 3.0}, "outcome": "On the way from below the atom meets a trap, out of which it has to climb about 1.8 eV in r²SCAN+rVV10, more than the barrier from that side.", "energies": {"barrier_from_above_eV": {"r²SCAN+rVV10": 2.34, "HSE06+rVV10": 2.59, "rev-vdW-DF2": 2.05, "RPBE": 2.1}, "barrier_from_below_eV": {"r²SCAN+rVV10": 1.16, "HSE06+rVV10": 1.21, "rev-vdW-DF2": 1.26, "RPBE": 1.48}, "binding_energy_eV": {"r²SCAN+rVV10": 5.49, "HSE06+rVV10": 5.41, "rev-vdW-DF2": 5.37, "RPBE": 4.18}, "top_over_the_free_atom_eV": {"r²SCAN+rVV10": -3.15, "HSE06+rVV10": -2.83, "rev-vdW-DF2": -3.32, "RPBE": -2.08}, "deepest_minimum_over_the_solid_metal_eV": {"r²SCAN+rVV10": 2.1}, "top_over_the_solid_metal_eV": {"r²SCAN+rVV10": 4.43}, "deepest_minimum_over_an_adatom_on_the_perfect_sheet_eV": {"r²SCAN+rVV10": -1.93, "HSE06+rVV10": -2.31, "rev-vdW-DF2": -1.46, "RPBE": -1.3}, "top_over_an_adatom_on_the_perfect_sheet_eV": {"r²SCAN+rVV10": 0.41, "HSE06+rVV10": 0.27, "rev-vdW-DF2": 0.59, "RPBE": 0.8}}, "agreement": {"barrier_from_above": "The 4 functionals span 0.54 eV (23% of r²SCAN+rVV10's value), and agree on the sign.", "binding_energy": "The 4 functionals span 1.31 eV (24% of r²SCAN+rVV10's value), and agree on the sign.", "top_over_the_free_atom": "The 4 functionals span 1.24 eV (39% of r²SCAN+rVV10's value), and agree on the sign."}, "rates": {"about": "log₁₀ of the passages a second of an atom at the upper landing, by Arrhenius's law with an assumed, and not calculated, attempt frequency of 10¹³ per second. It leaves out getting away on the far side, and the atom's leaving by easier ways.", "at_100_C": {"r²SCAN+rVV10": -18.6, "HSE06+rVV10": -22.0, "rev-vdW-DF2": -14.7, "RPBE": -15.4, "spread_in_decades": 7.3}, "at_400_C": {"r²SCAN+rVV10": -4.5, "HSE06+rVV10": -6.4, "rev-vdW-DF2": -2.3, "RPBE": -2.7, "spread_in_decades": 4.0}}, "landing_from_above": {"height_A": 1.4, "nearest_neighbours_A": {"Pt": [2.5, 2.5, 2.5]}, "guest_hirshfeld_moment_muB": 0.99, "guest_bader_charge_e": 0.18, "largest_move_of_a_sheet_atom_A": 0.09, "cell_moment_muB": {"r²SCAN+rVV10": 1.0, "HSE06+rVV10": 1.0, "rev-vdW-DF2": 1.0, "RPBE": 1.0}, "highest_filled_and_lowest_empty_level_from_the_upper_vacuum_eV": {"r²SCAN+rVV10": [-6.13, -5.25], "HSE06+rVV10": [-6.82, -4.65]}}, "landing_from_below": {"height_A": -2.34, "nearest_neighbours_A": {"S": [2.17, 2.31, 2.31], "Pt": [2.68]}, "guest_hirshfeld_moment_muB": 0.6, "guest_bader_charge_e": 0.33, "sheet_bonds_opened": ["Pt–S from 2.40 to 3.24 Å"], "largest_move_of_a_sheet_atom_A": 0.51, "cell_moment_muB": {"r²SCAN+rVV10": 1.0, "HSE06+rVV10": 1.0, "rev-vdW-DF2": 1.0, "RPBE": 1.0}, "highest_filled_and_lowest_empty_level_from_the_upper_vacuum_eV": {"r²SCAN+rVV10": [-5.94, -5.42], "HSE06+rVV10": [-6.22, -5.23]}}, "top_of_the_path": {"height_A": 0.17, "nearest_neighbours_A": {"S": [2.21, 2.22], "Pt": [2.5, 2.67, 2.68]}, "guest_hirshfeld_moment_muB": 0.02, "guest_bader_charge_e": 0.32, "sheet_bonds_opened": ["Pt–S from 2.34 to 3.32 Å", "Pt–S from 2.37 to 3.31 Å", "Pt–S from 2.34 to 3.17 Å"], "sheet_bonds_made": ["Pt–Pt from 3.55 to 2.56 Å", "Pt–Pt from 3.55 to 2.67 Å"], "largest_move_of_a_sheet_atom_A": 1.38, "cell_moment_muB": {"r²SCAN+rVV10": 1.0, "HSE06+rVV10": 1.0, "rev-vdW-DF2": 1.0, "RPBE": 1.0}, "highest_filled_and_lowest_empty_level_from_the_upper_vacuum_eV": {"r²SCAN+rVV10": [-5.84, -5.35], "HSE06+rVV10": [-6.19, -5.17]}, "energy_of_bending_the_sheet_alone_eV": 4.52}, "path": {"about": "From above to below, in r²SCAN+rVV10, without the finer mesh. Energies count from the landing from above, and the images' include the smearing's entropy.", "steps": [{"minimum_eV": 0.0, "height_A": 1.4, "nearest_neighbours_A": {"Pt": [2.5, 2.5, 2.5]}}, {"hop": "climbed", "top_eV": 2.12, "images_height_A": [1.4, 0.97, 0.92, 0.85, 0.62, 0.35, -0.08], "images_eV": [0.0, 2.12, 1.42, 1.57, 1.93, 1.12, 0.57], "images_cell_moment_muB": [1.0, 1.0, 1.0, 1.0, 1.0, 1.0, 1.0]}, {"minimum_eV": 0.57, "height_A": -0.08, "nearest_neighbours_A": {"S": [2.33, 2.33, 2.36, 2.36], "Pt": [2.45]}}, {"hop": "climbed", "top_eV": 2.19, "images_height_A": [-0.08, 0.12, 0.32, 0.17, 0.09, 0.06, -0.19, -0.51], "images_eV": [0.57, 0.66, 1.77, 2.19, 1.97, 1.19, 1.01, 0.36], "images_cell_moment_muB": [1.0, 1.0, 1.0, 1.0, 1.0, 1.0, 1.0, 1.0]}, {"minimum_eV": 0.36, "height_A": -0.51, "nearest_neighbours_A": {"S": [2.19, 2.21, 2.29], "Pt": [2.47]}}, {"hop": "climbed", "top_eV": 1.14, "images_height_A": [-0.51, -0.75, -1.75, -1.89, -1.71], "images_eV": [0.36, 0.67, 1.14, 0.99, 0.96], "images_cell_moment_muB": [1.0, 1.0, 1.0, 1.0, 1.0]}, {"minimum_eV": 0.96, "height_A": -1.71, "nearest_neighbours_A": {"S": [2.2, 2.27, 2.27], "Pt": [2.44]}}, {"hop": "climbed", "top_eV": 1.5, "images_height_A": [-1.71, -1.81, -2.04, -2.17, -2.34], "images_eV": [0.96, 1.18, 1.5, 1.4, 1.19], "images_cell_moment_muB": [1.0, 1.0, 3.0, 3.0, 1.0]}, {"minimum_eV": 1.19, "height_A": -2.34, "nearest_neighbours_A": {"S": [2.17, 2.31, 2.31], "Pt": [2.68]}}], "crosses_this_far_from_the_axis_A": 0.8, "higher_paths_tops_eV": [2.47, 2.89]}, "structures": {"about": "Cartesian positions in Å, from r²SCAN+rVV10, of the guest and of 24 of the sheet's atoms about its way.", "cell": [[14.094, 0.0, 0.0], [-7.047, 12.206, 0.0], [0.0, 0.0, 16.0]], "empty": ["Pt -1.71 0.99 -0.07", "S -1.75 -1.01 -1.29", "S -1.72 3.00 1.23", "S -3.53 2.04 -1.23", "Pt 1.75 -5.07 0.02", "Pt 0.00 -1.98 -0.07", "S 1.73 -2.99 1.23", "S 0.00 -4.08 -1.23", "Pt 1.71 0.99 -0.07", "S 3.46 -0.01 1.23", "S 1.75 -1.01 -1.29", "Pt 0.00 4.06 -0.02", "S 1.72 3.00 1.23", "S 0.00 2.02 -1.29", "Pt 3.51 -2.03 -0.02", "S 3.51 -4.07 -1.25", "S 5.28 -1.01 -1.25", "S 3.53 2.04 -1.23", "S -3.46 -0.01 1.23", "S -5.28 -1.01 -1.25", "Pt -1.75 -5.07 0.02", "Pt -3.51 -2.03 -0.02", "S -1.73 -2.99 1.23", "S -3.51 -4.07 -1.25"], "landing_from_above": ["Ir 0.00 0.00 1.39", "Pt -1.78 1.03 -0.04", "S -1.76 -1.01 -1.25", "S -1.75 3.03 1.25", "S -3.58 2.07 -1.28", "Pt 1.76 -5.09 0.01", "Pt 0.00 -2.06 -0.04", "S 1.75 -3.03 1.25", "S 0.00 -4.13 -1.28", "Pt 1.78 1.03 -0.04", "S 3.50 0.00 1.25", "S 1.76 -1.01 -1.25", "Pt 0.00 4.07 0.00", "S 1.75 3.03 1.25", "S 0.00 2.03 -1.25", "Pt 3.52 -2.03 0.00", "S 3.52 -4.07 -1.24", "S 5.29 -1.02 -1.24", "S 3.58 2.07 -1.28", "S -3.50 0.00 1.25", "S -5.29 -1.02 -1.24", "Pt -1.76 -5.09 0.01", "Pt -3.52 -2.03 0.00", "S -1.75 -3.03 1.25", "S -3.52 -4.07 -1.24"], "landing_from_below": ["Ir 0.00 -2.31 -2.23", "Pt -1.69 1.03 -0.05", "S -1.62 -1.05 -1.18", "S -1.73 3.04 1.26", "S -3.53 2.05 -1.23", "Pt 1.74 -5.07 -0.04", "Pt 0.00 -1.81 0.41", "S 1.76 -3.07 1.30", "S 0.00 -4.38 -1.58", "Pt 1.69 1.03 -0.05", "S 3.44 0.00 1.23", "S 1.62 -1.05 -1.18", "Pt 0.00 4.09 0.00", "S 1.73 3.04 1.26", "S 0.00 2.06 -1.26", "Pt 3.49 -2.05 -0.01", "S 3.51 -4.06 -1.27", "S 5.26 -1.01 -1.25", "S 3.53 2.05 -1.23", "S -3.44 0.00 1.23", "S -5.26 -1.01 -1.25", "Pt -1.74 -5.07 -0.04", "Pt -3.49 -2.05 -0.01", "S -1.76 -3.07 1.30", "S -3.51 -4.06 -1.27"], "top_of_the_path": ["Ir -0.01 -0.86 0.11", "Pt -1.76 1.13 -0.25", "S -1.70 -0.93 -1.34", "S -1.69 3.02 1.17", "S -3.65 2.16 -1.33", "Pt 1.91 -5.15 0.29", "Pt 0.10 -3.35 0.04", "S 1.90 -3.10 1.52", "S -0.44 -4.28 -1.87", "Pt 1.77 1.12 -0.21", "S 3.43 0.11 1.22", "S 1.74 -0.96 -1.24", "Pt 0.01 4.12 -0.05", "S 1.70 3.04 1.19", "S 0.02 2.16 -1.42", "Pt 3.48 -1.99 0.08", "S 3.50 -4.06 -1.09", "S 5.24 -0.99 -1.23", "S 3.64 2.14 -1.29", "S -3.42 0.08 1.14", "S -5.27 -0.97 -1.27", "Pt -1.87 -5.14 0.06", "Pt -3.47 -1.98 -0.05", "S -1.85 -3.06 1.32", "S -3.55 -4.05 -1.24"]}, "run_times": ["relaxation with r²SCAN+rVV10 in our DFT code (3 atoms): 8 s on 8 vCPUs (AMD EPYC).", "starting structures, relaxed by the learned potential PET-MAD-S 1.6 (47 atoms): 30 s on 4 vCPUs (AMD EPYC).", "r²SCAN+rVV10 relaxations in our DFT code, with searches for lower electronic states, 33 runs (47 to 48 atoms): 68 to 370 s each on 16 vCPUs (AMD EPYC, AMD EPYC 9755, Intel Xeon).", "a search for resting places and paths, by the learned potential PET-MAD-S 1.6 (48 atoms): 938 s on 8 vCPUs (AMD EPYC).", "r²SCAN+rVV10 climbing elastic band in our DFT code, with a search for lower electronic states at its top, 13 runs (48 atoms): 1,002 to 3,681 s each on 16 vCPUs (AMD EPYC, AMD EPYC 9755, Intel Xeon).", "single points in our DFT code, with searches for lower electronic states, by r²SCAN+rVV10, rev-vdW-DF2, RPBE, 5 runs (1 to 48 atoms): 139 to 670 s each on 16 vCPUs (AMD EPYC, AMD EPYC 9755).", "HSE06+rVV10 single point in our DFT code, started from r²SCAN+rVV10's, with searches for lower electronic states, 3 runs (1 to 48 atoms): 29 to 46 s each on one H200.", "HSE06+rVV10 single point in our DFT code, started from r²SCAN+rVV10's, with searches for lower electronic states, 2 runs (48 atoms): 34 to 35 s each on one H100.", "single points in our DFT code, with searches for lower electronic states, by r²SCAN+rVV10 (47 atoms): 205 s on 16 vCPUs (AMD EPYC 9755).", "r²SCAN+rVV10 relaxation of the solid metal in our DFT code (1 atoms): 9 s on 8 vCPUs (AMD EPYC)."]}